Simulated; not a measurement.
{"material": "amorphous Si₅₅Al₃₆Zr₉ oxide", "nominal_atomic_percent": {"Al": 12.77, "O": 64.54, "Si": 19.5, "Zr": 3.19}, "how_its_cells_were_made": "The learned potential PET-MAD-S 1.6 cooled 6 melts of about 100 atoms (starting temperature 3700 to 4200 K) at 81 to 93 K/ps, with its pressure corrected to DFT's, to 45% of their starting temperature, and then to 300 K in a few ps. VASP, in r²SCAN+rVV10 without spin, then relaxed each glass's atoms and volume at 0 K. Springs kept the hot anions from pairing. So fast a quench leaves more disorder than a real glass has, and the composition may really crystallise or unmix.", "cell": "Number 1 of 6. One cell's values scatter about the glass's.", "atoms_in_the_cell": {"Al": 12, "O": 62, "Si": 19, "Zr": 3}, "structure": {"method": "A learned potential's quench, last relaxed in r²SCAN+rVV10 by our DFT code.", "cubic_cell_side_angstrom": 10.887, "positions_angstrom": {"Al": [[4.45, 9.48, 3.44], [4.76, 3.3, 9.28], [7.27, 2.32, 10.18], [1.01, 8.95, 9.31], [9.32, 8.63, 5.27], [3.49, 7.97, 7.7], [10.86, 7.28, 2.84], [6.55, 2.36, 7.16], [3.92, 6.39, 4.72], [9.52, 3.62, 7.95], [8.48, 10.22, 0.28], [9.44, 2.13, 5.72]], "O": [[9.18, 5.94, 10.85], [3.99, 10.52, 4.72], [1.83, 9.6, 5.73], [10.44, 3.52, 6.23], [10.87, 2.78, 8.71], [10.76, 8.13, 4.4], [6.75, 5.39, 6.65], [8.66, 3.42, 10.17], [8.69, 10.36, 8.11], [7.71, 7.71, 3.28], [6.2, 6.93, 10.4], [8.41, 2.47, 7.18], [10.08, 7.95, 1.46], [7.53, 0.53, 10.08], [2.02, 3.27, 6.89], [9.16, 5.3, 7.8], [4.03, 9.54, 7.24], [8.27, 10.06, 1.94], [7.65, 7.37, 8.13], [4.52, 4.84, 9.98], [0.94, 5.73, 6.07], [3.47, 9.1, 1.95], [10.23, 1.45, 1.91], [1.73, 8.08, 7.99], [5.28, 3.49, 2.72], [2.21, 9.41, 10.44], [10.12, 10.63, 10.81], [10.66, 7.86, 9.74], [3.23, 7.15, 6.11], [1.24, 10.53, 1.73], [0.52, 10.56, 8.45], [4.54, 2.88, 7.45], [2.81, 0.93, 6.87], [3.73, 2.41, 4.88], [7.15, 4.63, 1.1], [4.09, 7.25, 9.09], [1.64, 7.34, 2.39], [9.58, 3.91, 1.73], [3.92, 6.73, 0.88], [6.5, 3.0, 5.54], [1.53, 3.8, 4.35], [8.29, 9.8, 4.61], [2.73, 2.93, 1.55], [4.77, 4.95, 5.08], [10.22, 8.91, 6.76], [7.28, 5.16, 4.12], [10.31, 0.72, 6.34], [3.2, 2.36, 9.72], [9.73, 6.0, 3.37], [7.63, 2.22, 1.88], [4.24, 7.71, 3.61], [1.22, 1.43, 10.78], [8.29, 8.47, 10.52], [6.36, 0.65, 7.54], [3.23, 5.67, 3.2], [6.46, 3.01, 8.81], [9.15, 2.4, 4.06], [8.54, 6.97, 5.64], [5.76, 2.58, 0.23], [6.05, 9.79, 3.08], [3.51, 0.5, 0.75], [6.38, 9.36, 9.09]], "Si": [[0.99, 4.15, 5.8], [7.04, 7.95, 9.5], [8.68, 4.52, 0.52], [3.22, 10.32, 6.1], [7.57, 9.39, 3.21], [6.36, 3.27, 1.6], [2.79, 1.89, 0.36], [7.17, 10.69, 8.57], [9.66, 7.48, 0.02], [0.18, 0.55, 0.91], [9.16, 2.51, 2.49], [3.23, 7.16, 2.28], [8.06, 6.2, 7.11], [4.63, 6.4, 10.32], [3.39, 2.44, 6.41], [2.6, 10.04, 0.96], [10.13, 10.42, 7.38], [6.31, 4.55, 5.3], [8.32, 6.37, 3.97]], "Zr": [[1.14, 7.76, 6.06], [1.42, 1.65, 8.54], [3.34, 3.63, 3.34]]}}, "density": {"method": "The volume that VASP's r²SCAN+rVV10 gave after the learned potential's quench.", "known_error": "It was 4% from the measured density (root mean square) in 45 oxide glasses and dense films.", "g_per_cm3": 2.73}, "thermal_conductivity": {"method": "Calculated by the harmonic theory of Allen and Feldman, in r²SCAN+rVV10 without spin, by our plane-wave PAW DFT code. That relaxed the cell's atoms again at its volume, to 0.003 eV/Å, and found its force constants by perturbation theory, at 500 eV and Γ. They were interpolated to 4×4×4 wavevectors, with the long-ranged forces of the Born charges. A mode's diffusivity sums its couplings to the others by the heat flux, and we gave that sum's delta function a Gaussian's standard deviation of 1.5 meV, which is four spacings of the lower half of the modes. The modes have Bose–Einstein statistics, and the structure is frozen at every temperature. Anharmonicity, the long free paths of sound waves, any electrons' heat and a film's interfaces are left out.", "known_error": "It usually reads low, and it failed its check on films. For about 55 bulk oxide glasses at room temperature, it gave a median 0.8 of the measured value, and 0.65 to 1.1 for eight in ten. About a quarter of those were measured as diffusivities, which we multiplied by our own heat capacities. For 19 oxide and nitride films the median was 0.8 too, but that range was 0.5 to 1.6, and it predicted the changes between one laboratory's films no better than assuming none. In–Zn and In–Ga–Zn oxides read 0.45 to 0.75, and no oxide of Hf or Zr could be checked. Other temperatures are nearly unchecked, and the cold values can be much lower still, as Si₃N₄'s was at 100 K.", "cautions": ["Some of these results are doubtful; see the notes after them."], "at_300_k_w_per_m_k": 0.947, "along_x_y_and_z_at_300_k_w_per_m_k": [0.887, 0.92, 1.03], "by_temperature_w_per_m_k": {"100 K": 0.466, "150 K": 0.65, "200 K": 0.781, "250 K": 0.876, "300 K": 0.947, "400 K": 1.04, "500 K": 1.1, "600 K": 1.14}, "notes_on_the_results": {"cautions": ["In this cell, some interpolated modes away from Γ are imaginary, and are left out."]}}, "dielectric_response": {"method": "Perturbation theory in r²SCAN+rVV10 by our DFT code, on a shifted 2×2×2 mesh, with the ions' part from the harmonic modes at Γ. One soft mode can dominate that part in a cell.", "known_error": "These weren't themselves checked against measurements. In 356 oxide cells both constants were a median 2% above those of a method in VASP, whose static constant erred by about 25% against measured oxides. That one was 1.6 to 1.8 times too high for five of nine films with much La or Zr, and only 0.4 to 0.6 of the four highest measured constants, those of Nb₂O₅, SrTa₂O₆, LaLuO₃ and a bismuth borate.", "electronic_dielectric_constant": 2.52, "static_dielectric_constant": 7.75, "mean_born_charges_e": {"Al": 2.74, "O": -1.74, "Si": 3.25, "Zr": 4.46}}, "run_times": ["r²SCAN+rVV10 relaxation, perturbation theory with a field and Allen–Feldman sums in our DFT code (96 atoms): 471 s on 16 vCPUs (AMD EPYC)."]}